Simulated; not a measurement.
{"formula": "TiTaSb", "space_group": "I4/mmm", "property": "electric field gradients and quadrupole couplings", "method": {"name": "r²SCAN", "program": "dft", "known_error": "In our tests on 74 crystals, none a known magnet or with a U, 83 quadrupole couplings lay typically 10% from the measured ones, but small ones can be far off, and in four salts with nearly degenerate d orbitals Fe's Mössbauer splittings were mostly 1.6 to 3 times too large."}, "notes": ["The gradients are for atoms at rest. Vzz is the tensor's principal value of largest size. A coupling is the size of eQVzz/h, for the isotope's tabulated quadrupole moment Q (Stone, IAEA, INDC(NDS)-0833, 2021).", "Spin–orbit coupling is left out, which can move the gradients at and beside Ta and Sb. In our tests it moved some heavy elements' by next to nothing, and Bi's in Bi₂Se₃ by over half.", "The gradients are those of the magnetic state, whose order, uneven filling of the orbitals or slight distortion can give a site a gradient or an asymmetry that the structure's symmetry forbids. Where it makes a site's atoms differ, the largest is given. An NQR line leaves out the hyperfine field of that order, which would split it."], "caution": "Some of these results are doubtful; see the notes after them.", "structure": {"cell": {"a": 4.048, "c": 14.309}, "sites": [["Ti", "4e", 0, 0, 0.1568], ["Ta", "4c", 0, 0.5, 0], ["Sb", "4e", 0, 0, 0.3526]], "relaxed_in": "r²SCAN", "starting_structure": "a calculated one from the Alexandria database"}, "values": {"sites": {"Ti": {"Vzz_1e21_V_per_m2": -3.29, "asymmetry": 0.12, "isotope": "49Ti", "quadrupole_coupling_size_MHz": 19.6, "highest_NQR_line_MHz": 4.2}, "Ta": {"Vzz_1e21_V_per_m2": -29.0, "asymmetry": 0.08, "isotope": "181Ta", "quadrupole_coupling_size_MHz": 2221, "highest_NQR_line_MHz": 476}, "Sb": {"Vzz_1e21_V_per_m2": -2.19, "asymmetry": 0.08, "Vzz_axis": "along c (towards a neighbouring Ti)", "isotope": "121Sb", "quadrupole_coupling_size_MHz": 28.8, "highest_NQR_line_MHz": 8.63}}}, "ground_state": {"method": "r²SCAN", "program": "dft", "energy_above_hull_meV_per_atom": 5, "magnetic_order": "antiferromagnetic"}, "notes_on_the_results": {"notes": ["By Löwdin's projections, Sb's p orbital along the axis of Vzz holds 1.29 electrons, and the two across it 1.26 each on average. These counts move charge from anions to cations, so they compare only between sites with like neighbours, and to about 0.03 electron. In our tests an imbalance of under 0.2 electron followed the gradient poorly.", "At Ti and Ta, a coarser mesh of k-points may change the gradient by up to a quarter, or by 0.04 × 10²¹ V/m² where it is small.", "The remaining notes are on the crystal's structure and ground state.", "Only some starts reach its moments, and DFT often gives such a metal moments that the real one lacks, so this one's may not be real."]}, "run_times": {"this_property": ["r²SCAN single point with electric field gradients, 2 runs (12 atoms, spin-polarised): 47 s (420 k-points) and 82 s (864 k-points) on 16 vCPUs (AMD EPYC).", "r²SCAN single point (12 atoms, 400 k-points, spin-polarised): 63 s on 16 vCPUs (AMD EPYC).", "Together these used 51 vCPU-minutes."]}}